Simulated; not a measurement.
{"formula": "MoSeS", "space_group": "R3m", "property": "point defect", "of": {"defect": "Se on Mo's site"}, "method": {"name": "DD-RSH-CAM supercell at one k-point, with the atoms held where r²SCAN+rVV10 left them after a search in PBEsol, and corrected for its size", "program": "VASP 6.6.1, with our DFT code for the band gap and the permittivities, and pydefect 0.10.1 for the correction", "known_error": "This sort of defect wasn't checked systematically, but donors' levels deeper than 0.1 eV were 0.4 eV from measured ones on average, and anion vacancies' 0.2 eV."}, "notes": ["Charges from +2 to −4 were calculated, in a supercell of 48 atoms whose images lie 9.8 Å apart. There, at one mean-value k-point, away from Γ, VASP relaxed 27 defect structures with PBEsol, and then, with r²SCAN+rVV10, the best at each charge that the defect held. A relaxation stops, often at its first step in the second functional, once it is predicted to gain under 4 meV more in the first or 8 meV in the second, and that gain is counted. One that runs out of steps may have up to 50 meV left. The size correction (after Kumagai and Oba) uses a static permittivity of 6.6 to 16.0 by axis.", "Only the nearest neighbours are listed, so longer bonds may be left out."], "caution": "Some of these results are doubtful; see the notes after them.", "structure": {"cell": {"a": 3.24, "c": 19.014}, "sites": [["Mo", "3a", 0, 0, 0], ["Se", "3a", 0, 0, 0.4223], ["S", "3a", 0, 0, 0.2534]], "relaxed_in": "r²SCAN+rVV10", "starting_structure": "a calculated one from the Open Quantum Materials Database"}, "values": {"host_band_gap_eV": 1.34, "stable_charges": [0, -1, -2], "transition_levels": [{"charges": "0/-1", "above_valence_band_eV": 0.53, "below_conduction_band_eV": 0.81}, {"charges": "-1/-2", "above_valence_band_eV": 1.21, "below_conduction_band_eV": 0.13}]}, "ground_state": {"method": "r²SCAN+rVV10", "program": "our DFT code", "energy_above_hull_meV_per_atom": 7, "magnetic_order": "none"}, "notes_on_the_results": {"notes": ["VASP then ran DD-RSH-CAM on five of the defect's structures and on the perfect cell, with the atoms held. Those are the states that were stable in r²SCAN or might become so, and the hybrid hasn't tested any other charge. The valence-band top is the perfect cell's highest level, moved by r²SCAN's step from its k-point to the true top, and the gap of 1.3 eV is DD-RSH-CAM's by our DFT code. DD-RSH-CAM's share of exact exchange falls from 100% at short range to 8% at long range, which is the inverse of the crystal's electronic permittivity, and is half way between at 0.4 Å. Where a band edge is made of d levels whose shell isn't full, DD-RSH-CAM's gap can be far too wide: by 1 to 3 eV in the monoxides from MnO to NiO (Liu et al., 2020, J. Phys.: Condens. Matter 32, 015502). In our tests it is 0.7 eV too wide in TiO₂, whose shell is empty, and in LiCoO₂, whose cobalt has no moment, it is 6.5 eV where HSE06 gives 4.2.", "As the Fermi level rises through the gap, the defect's charge goes from 0 to −1, then −2. (0/−1) lies 0.53 eV above the valence-band top and 0.81 eV below the conduction-band bottom. (−1/−2) lies 1.21 eV above the valence-band top and 0.13 eV below the conduction-band bottom. No positive state was found to be stable in the gap (though the crossing (+1/0) lies only 0.05 eV inside the valence band).", "Counting from the valence-band top, the study from r²SCAN+rVV10's energies, in HSE06's gap of 1.4 eV, has (0/−1) at 0.59 eV; (−1/−2) at 1.10 eV. That puts (0/−1) 0.78 eV and (−1/−2) 0.27 eV below HSE06's conduction-band bottom.", "At a charge of 0, it has 2 S at 2.41 Å, 2 Se at 2.52 Å and 2 Mo at 2.75 Å, where Mo had 3 S at 2.41 Å and 3 Se at 2.52 Å (of which 1 Se is now 3.10 Å away and 1 S is now 3.06 Å away), and lies 0.7 Å off the site. At a charge of −1, with one unpaired electron and 54% of the atoms' spin on two Mo, it has 2 S at 2.40 Å, 2 Se at 2.53 Å and 2 Mo at 2.75 Å, where Mo had 3 S at 2.41 Å and 3 Se at 2.52 Å (of which 1 Se is now 3.14 Å away and 1 S is now 3.04 Å away), and lies 0.7 Å off the site. At a charge of −2, it has 2 S at 2.39 Å, 2 Se at 2.54 Å and 2 Mo at 2.77 Å, where Mo had 3 S at 2.41 Å and 3 Se at 2.52 Å (of which 1 Se is now 3.12 Å away and 1 S is now 2.99 Å away), and lies 0.6 Å off the site.", "That near the conduction-band bottom, and at so high a charge, (−1/−2) may not lie in the gap at all, given the error of the correction for the cell's size. Not every starting structure settled in the search for a distortion that traps a hole at a charge of −2, so a lower state at a charge of −1 may have been missed.", "The remaining notes are on the crystal's structure and ground state.", "At its size, the gap in r²SCAN+rVV10 is typically 20 to 40% too narrow, by our tests, and can be under half the real one."]}, "run_times": {"this_property": ["Our DFT code, r²SCAN DFPT permittivity and Born charges with their ground state (3 atoms, 338 k-points, further k-points of its own for the field's response): 17 s on 4 vCPUs (AMD EPYC).", "Our DFT code, RPA@r²SCAN dielectric matrix at one q-point with its ground state (3 atoms, 16 k-points, 517 empty bands, 150 eV screening cutoff): 5 s on 4 vCPUs (AMD EPYC).", "Our DFT code, DD-RSH-CAM single point, 2 runs (3 atoms, 432 k-points): 21 to 23 s each on 16 vCPUs (AMD EPYC).", "Our DFT code, DD-RSH-CAM's screened stand-in single point with band energies (3 atoms, 432 k-points, bands at 4 k-points): 53 s on 16 vCPUs (AMD EPYC).", "Our DFT code, r²SCAN single point, 2 runs (3 atoms): 4 s (196 k-points) and 4 s (722 k-points) on 4 vCPUs (AMD EPYC).", "Our DFT code, r²SCAN single point with band energies, 3 runs (3 atoms): from 3 s (196 k-points, bands at 37 k-points) to 7 s (432 k-points, bands at 4 k-points) on 4 vCPUs (AMD EPYC), summing to 15 s.", "Our DFT code, HSE06 single point with band energies (3 atoms, 432 k-points, bands at 3 k-points): 31 s on 16 vCPUs (AMD EPYC).", "Our DFT code, r²SCAN DFPT Γ-point phonons, permittivity and Born charges with their ground state (3 atoms, 338 k-points, further k-points of its own for the field's response): 37 s on 4 vCPUs (AMD EPYC).", "pydefect, finite-size charge corrections, 31 runs: 2 to 4 s each on 4 vCPUs, summing to 90 s.", "Its runs, timed or not, include those on the perfect crystal, and the semilocal search for the defect's structures."]}}